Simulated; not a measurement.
{"formula": "RbNp(AsO4)2", "space_group": "R-3", "property": "effective masses", "method": {"name": "r²SCAN without spin–orbit coupling or phonons, as the bare bands' conductivity masses, averaged over each edge's carriers at 300 K", "program": "The DFT code and BoltzTraP2 26.3.1"}, "notes": ["A carrier's mass is the harmonic mean over directions.", "The distance to the next band is the least at one k-point, among the states within 0.1 eV of the edge.", "A density-of-states mass is that of one band with both spins which would hold as many carriers.", "The moments are held in their order, which a real crystal may have lost at 300 K. Another order, even of nearly the same energy, can halve or double a heavy mass.", "Values are capped at 50 mₑ. A heavier mass is only rough, and the interpolation's noise can make it far too light.", "In reality an actinide's 5f bands are much changed by spin–orbit coupling and by correlation, which are left out, so the figures for any edge that is made of them are only a rough guide.", "Coordinates of k are in the reciprocal axes of the conventional cell.", "The remaining notes are on the crystal's structure and ground state.", "A partly filled 5f shell has several states in r²SCAN, and a calculation can end in one that is up to 0.1 eV per atom above the lowest, with another gap and another ranking of the magnetic orders.", "The ground state's moments on neptunium are the spins alone, without the orbital moments that spin–orbit coupling brings. The real moments on neptunium, and their order, may be quite different, or they may vanish.", "r²SCAN puts the filled 5f levels of neptunium too high and the empty ones too low, so the real gap may be much wider than r²SCAN's, as it was by 1.5 to 2 eV in our tests of three dioxides.", "With spin–orbit coupling a gap in r²SCAN is usually too narrow, so it needn't be nearer the real one than the gap without.", "r²SCAN can choose the wrong magnetic order, or give one to a crystal that really has none."], "caution": "Some of these results are doubtful; see the notes after them.", "values": {"electron_mass_mₑ": 8.2, "electron_masses_by_direction_mₑ": {"in the ab plane": 5.6, "along c": "over 50"}, "electron_density_of_states_mass_mₑ": 9.4, "effective_density_of_conduction_states_at_300_K_per_cm3": 7.2e+20, "conduction_bottom_at": "zone-boundary point k = (0, 0.5, 1)", "distance_to_the_next_conduction_band_of_its_spin_eV": 0.0, "distance_to_the_conduction_bottom_of_the_other_spin_eV": 0.64, "hole_mass_mₑ": 19, "hole_masses_by_direction_mₑ": {"in the ab plane": 13, "along c": "over 50"}, "hole_density_of_states_mass_mₑ": 12, "effective_density_of_valence_states_at_300_K_per_cm3": 1e+21, "valence_top_at": "near k = (0.33, 0.33, 0.01)", "distance_to_the_next_valence_band_of_its_spin_eV": 0.29, "distance_to_the_valence_top_of_the_other_spin_eV": 1.01}, "structure": {"cell": {"a": 5.184, "c": 27.044}, "sites": [["Rb", "3a", 0, 0, 0], ["Np", "3b", 0, 0, 0.5], ["As", "6c", 0, 0, 0.2393], ["O", "6c", 0, 0, 0.2995], ["O", "18f", 0.0174, 0.3773, 0.8807]], "relaxed_in": "r²SCAN", "starting_structure": "a calculated one from the Alexandria database"}, "ground_state": {"method": "r²SCAN", "program": "dft", "energy_above_hull_meV_per_atom": 11, "magnetic_order": "ferromagnetic", "kind_of_order_is_decided_in_this_method": false}, "notes_on_the_results": {"notes": ["Spin–orbit coupling, which is left out, takes much of r²SCAN's gap, so the real masses may be far from these, and even several times lighter.", "Electrons, whose edge lies at the zone-boundary point k = (0, 0.5, 1): 5.57 mₑ in the ab plane and 190 along c, with a harmonic mean of 8.24. Their density-of-states mass, that of one band with both spins which would hold as many carriers as all their valleys do, is 9.41 mₑ. At the edge's own wavevector, the next band of its spin lies 0.14 eV higher. Among the states within 0.1 eV of the edge, that vertical distance falls to zero. The other spin's edge lies about 0.64 eV higher.", "Holes, whose edge lies at a point near k = (0.33, 0.33, 0.01): 12.9 mₑ in the ab plane and 250 along c, with a harmonic mean of 18.8. Their density-of-states mass, that of one band with both spins which would hold as many carriers as all their valleys do, is 11.6 mₑ. At the edge's own wavevector, the next band of its spin lies 0.37 eV lower. Among the states within 0.1 eV of the edge, that vertical distance falls to about 0.29 eV. The other spin's edge lies about 1.01 eV lower.", "HSE06 puts the valence top at zone-boundary point k = (0, 0.5, 1), so the holes' masses may differ from these.", "The gap of these bands, 1.21 eV, is well under HSE06's, 3.27, so their edges may be other states than the real ones, or have other shapes.", "The remaining notes are on the crystal's structure and ground state.", "The magnetic order is undecided, since the lowest states are too close to rank with confidence."], "on_the_method": {"known_error": "We have no test on magnets or on bands as narrow as its electrons' and holes', whose masses depend strongly on the functional, and whose real carriers often hop as small polarons."}}, "run_times": {"this_property": ["r²SCAN single point with band energies, 5 runs (12 atoms, 256 k-points, spin-polarised): from 29 s (bands at 1 k-point) to 75 s (bands at 320 k-points) on 16 vCPUs (Intel Xeon), summing to 4.1 min.", "BoltzTraP2, band interpolation and Boltzmann transport (12 atoms, 6 bands, 236 irreducible k-points): 5 s on 4 vCPUs (Intel Xeon).", "Together these used 65 vCPU-minutes."]}}